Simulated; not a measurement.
{"material": "I4/mmm Hf₃Te₂(001) on Pnma Ni₃B(011)", "family": "joints between two conductors", "design": {"substrate": "Ni3B", "film": "Hf3Te2", "fit": 1}, "method": "One abrupt interface between two stoichiometric slabs in vacuum, at 0 K, with the film strained to the substrate. Indices are on the axes of each space group's standard setting. Each crystal was relaxed beforehand in r²SCAN+rVV10 in VASP. The learned potential PET-MAD ranked its faces and endings, and with D3 chose the arrangement, and but for magnetic metals and some other magnets set the film's thinning and inner displacements and each slab's far face, which DFT holds as they are. r²SCAN+rVV10 in our DFT code (PAW, 480 eV, dipole correction) relaxed up to 6 Å on each side of the interface, and the same atoms of each slab alone, for up to three pairs of endings. The values are those of the pair with the highest work of separation less the cost of its two cuts, which is the potential's less what the bare slabs gain in DFT.", "check_against_measurements": {"summary": "The works were compared with published values for 30 pairs. The 6 pairs of solid elements, whose values rest on estimated surface energies, were 0.27 J/m² off (root mean square), but the 24 of a metal on a carbide, nitride or boride, mostly measured as liquid drops and then raised by 28% (the median by which the solid metals' calculated surface energies exceed their liquids' measured surface tensions), were 1.3 J/m² too high on average, and their differences hardly beat predicting none (1.15 against 1.26 J/m²). The work functions of 41 faces, nearly all of elements, were 0.31 eV off, and 0.11 eV too low on average. Works between other compounds, and the distance, are unchecked. About a fifth of the library was added after this comparison: most of its magnets, ordered alloys and semimetals, every crystal of over 24 atoms, and those with Pr, Nd or a noble gas.", "properties": {"work of separation": {"bar": "missed, with an error in a change of 1.18 J/m², against a bar of 0.45 and 1.44 for predicting no change", "least_change_taken_as_resolved": "1.45 J/m²"}, "contact potential": {"bar": "missed, with an error in a change of 0.41 eV, against a bar of 0.30 and 0.82 for predicting no change", "least_change_taken_as_resolved": "0.45 eV"}}}, "warnings": ["Nothing tests how far the two crystals would react in time, or whether this interface could be grown. Other faces, endings or oxygen contents can give very different values."], "substrate": {"formula": "Ni3B", "space_group": "Pnma", "lattice_lengths_A": [5.139, 6.54, 4.328], "face": "(011)", "cells_in_the_ending": 1, "outer_planes_before_relaxing": "Ni₂, Ni₂ at 0.3 Å, B₂ at 0.7 Å, Ni₂ at 1.0 Å", "on_the_relaxed_bare_face": "each element's outermost atom lies at a depth of 0.0 Å for Ni and 0.5 Å for B", "bare_work_function_eV": 4.89}, "film": {"formula": "Hf3Te2", "space_group": "I4/mmm", "lattice_lengths_A": [3.68, 3.68, 18.276], "face": "(001)", "cells_in_the_ending": 1, "outer_planes_before_relaxing": "Te, Hf at 1.3 Å", "on_the_relaxed_bare_face": "each element's outermost atom lies at a depth of 0.0 Å for Te and 1.3 Å for Hf", "note": "The lattice lengths are the unstrained crystal's, and the bare levels the strained film's.", "bare_work_function_eV": 4.15}, "fit": "6 cells of Hf₃Te₂(001) on 2 of Ni₃B(011), with [1-10] along [100], in 80.6 Å² and 188 atoms; the film is strained by +0.4% and −1.2% in the plane and +0.4% along its normal", "values": {"work_of_separation_J_per_m2": 1.44, "shortest_distance_across_A": 2.42, "contact_potential_eV": -0.74}, "standard_errors": {}, "definitions": {"work_of_separation_J_per_m2": "The energy to part the interface into two relaxed slabs, with the film still strained.", "shortest_distance_across_A": "The shortest distance between an atom of the substrate and one of the film.", "contact_potential_eV": "The film's work function less the substrate's, on the bare faces that join."}, "search": ["the learned potential PET-MAD, with D3's dispersion, relaxed 30 placings of 3 pairs of endings, and has a work of separation of 1.60 J/m² for this one", "Ni₃B ends, before relaxing and in one cell of its face, in Ni₂, Ni₂ at 0.3 Å, B₂ at 0.7 Å, Ni₂ at 1.0 Å", "Hf₃Te₂ ends, before relaxing and in one cell of its face, in Te, Hf at 1.3 Å"], "other_endings": ["in the same DFT with Ni₃B ending in Ni, Ni at 0.9 Å, Ni₂ at 1.2 Å, B₂ at 1.6 Å (the cut goes through a plane of Ni₂, and leaves it partly filled, with Ni), which ranks 0.19 J/m² behind: contact potential −0.44 eV and work of separation 1.52 J/m², with a bare work function of 4.59 eV for Ni₃B and Te–Ni nearest across (its joined cell's furthest atom, of B, moved 0.31 Å)", "in the same DFT with Ni₃B ending in Ni₂, B₂ at 0.3 Å, Ni₂ at 0.7 Å, Ni₂ at 1.4 Å, which ranks 0.39 J/m² behind: contact potential −0.42 eV and work of separation 1.32 J/m², with a bare work function of 4.56 eV for Ni₃B and Te–Ni nearest across (its joined cell's furthest atom, of B, moved 0.44 Å)"], "bonding": "shortest distance across 2.42 Å (Te–Ni, the film's atom first); contacts within 1.17 times their covalent radii and 0.7 Å of both atoms' shortest: Te–Ni 14.9 per nm² at 2.42–2.79 Å, Hf–Ni 1.2 per nm² at 3.35 Å", "structure": {"cell_A": [[5.139, 0.0, 0.0], [0.0, 15.684, 0.0], [0.0, 0.0, 44.8]], "symbols": "Ni Ni Ni Ni B B Ni Ni Ni Ni B B Ni Ni Ni Ni Ni Ni Ni Ni B B Ni Ni Ni Ni B B Ni Ni Ni Ni Ni Ni Ni Ni B B Ni Ni Ni Ni B B Ni Ni Ni Ni Ni Ni Ni Ni B B Ni Ni Ni Ni B B Ni Ni Ni Ni Ni Ni Ni Ni B B Ni Ni Ni Ni B B Ni Ni Ni Ni Ni Ni Ni Ni B B Ni Ni Ni Ni B B Ni Ni Ni Ni Ni Ni Ni Ni B B Ni Ni Ni Ni B B Ni Ni Ni Ni Ni Ni Ni Ni B B Ni Ni Ni Ni B B Ni Ni Ni Ni Te Hf Hf Hf Te Te Hf Hf Hf Te Te Hf Hf Hf Te Te Hf Hf Hf Te Te Hf Hf Hf Te Te Hf Hf Hf Te Te Hf Hf Hf Te Te Hf Hf Hf Te Te Hf Hf Hf Te Te Hf Hf Hf Te Te Hf Hf Hf Te Te Hf Hf Hf Te", "substrate_atoms": 128, "positions_from_the_learned_potential_A": [[0.06, 1.82, 7.25], [2.51, 5.74, 7.25], [4.34, 7.35, 7.41], [3.36, 3.43, 7.41], [1.93, 2.11, 7.7], [0.63, 6.03, 7.7], [1.58, 7.86, 7.95], [0.99, 3.94, 7.95], [3.42, 1.35, 8.73], [4.29, 5.27, 8.74], [3.16, 7.02, 8.97], [4.55, 3.1, 8.97], [0.94, 1.86, 9.45], [1.63, 5.78, 9.45], [4.98, 7.48, 9.78], [2.73, 3.56, 9.78], [0.15, 4.09, 10.61], [2.42, 0.17, 10.61], [4.19, 1.9, 10.96], [3.52, 5.82, 10.96], [1.97, 4.58, 11.31], [0.6, 0.66, 11.3], [1.65, 2.36, 11.66], [0.92, 6.28, 11.66], [3.5, 3.77, 12.32], [4.21, 7.69, 12.32], [3.17, 1.56, 12.66], [4.53, 5.48, 12.66], [0.93, 4.23, 13.01], [1.64, 0.31, 13.01], [5.0, 2.01, 13.36], [2.71, 5.93, 13.36], [0.14, 6.51, 14.22], [2.43, 2.58, 14.22], [4.21, 4.29, 14.57], [3.5, 0.37, 14.57], [1.96, 6.96, 14.91], [0.6, 3.04, 14.91], [1.64, 4.75, 15.26], [0.93, 0.83, 15.26], [3.5, 6.18, 15.93], [4.21, 2.23, 15.9], [3.17, 3.95, 16.27], [4.54, 0.01, 16.27], [0.94, 6.63, 16.61], [1.62, 2.69, 16.58], [5.0, 4.42, 16.93], [2.72, 0.47, 16.99], [0.15, 1.06, 17.8], [2.42, 5.01, 17.81], [4.28, 6.69, 18.17], [3.46, 2.75, 18.08], [1.97, 1.48, 18.58], [0.6, 5.39, 18.54], [1.59, 7.17, 18.91], [0.9, 3.22, 18.8], [3.53, 0.62, 19.53], [4.18, 4.57, 19.54], [3.17, 6.32, 19.71], [4.5, 2.44, 19.68], [0.77, 1.19, 20.19], [1.76, 5.03, 20.13], [4.95, 6.66, 20.61], [2.66, 2.77, 20.32], [0.06, 9.66, 7.25], [2.51, 13.58, 7.25], [4.34, 15.19, 7.41], [3.36, 11.27, 7.41], [1.93, 9.95, 7.7], [0.63, 13.87, 7.7], [1.58, 0.01, 7.95], [0.99, 11.78, 7.95], [3.42, 9.19, 8.73], [4.29, 13.11, 8.74], [3.16, 14.86, 8.97], [4.55, 10.94, 8.97], [0.94, 9.7, 9.45], [1.63, 13.62, 9.45], [4.98, 15.33, 9.78], [2.73, 11.4, 9.78], [0.15, 11.93, 10.61], [2.42, 8.01, 10.61], [4.19, 9.74, 10.96], [3.52, 13.66, 10.96], [1.97, 12.42, 11.31], [0.6, 8.5, 11.3], [1.65, 10.2, 11.66], [0.92, 14.12, 11.66], [3.5, 11.61, 12.32], [4.21, 15.53, 12.32], [3.17, 9.4, 12.66], [4.53, 13.32, 12.66], [0.93, 12.07, 13.01], [1.64, 8.15, 13.01], [5.0, 9.86, 13.36], [2.71, 13.78, 13.36], [0.14, 14.35, 14.22], [2.43, 10.43, 14.22], [4.21, 12.13, 14.57], [3.5, 8.21, 14.57], [1.96, 14.81, 14.91], [0.6, 10.89, 14.91], [1.64, 12.59, 15.26], [0.93, 8.67, 15.26], [3.5, 14.0, 15.93], [4.21, 10.09, 15.94], [3.17, 11.8, 16.31], [4.53, 7.9, 16.31], [0.96, 14.45, 16.6], [1.62, 10.54, 16.6], [5.0, 12.26, 16.99], [2.71, 8.35, 17.01], [0.15, 8.94, 17.88], [2.43, 12.86, 17.87], [4.32, 14.48, 18.17], [3.43, 10.59, 18.17], [1.97, 9.3, 18.67], [0.62, 13.19, 18.66], [1.56, 14.99, 18.89], [0.95, 11.09, 18.88], [3.53, 8.47, 19.67], [4.18, 12.41, 19.63], [3.15, 14.24, 19.67], [4.53, 10.29, 19.73], [0.78, 9.02, 20.29], [1.79, 12.95, 20.31], [4.92, 14.53, 20.63], [2.74, 10.63, 20.48], [3.65, 0.09, 37.55], [1.08, 0.09, 36.22], [3.65, 0.09, 34.53], [1.08, 0.09, 32.83], [3.65, 0.09, 31.51], [1.08, 0.09, 28.41], [3.65, 0.09, 27.09], [1.09, 0.06, 25.38], [3.69, 0.05, 23.67], [1.16, 0.12, 22.38], [3.65, 5.32, 37.55], [1.08, 5.32, 36.22], [3.65, 5.32, 34.53], [1.08, 5.32, 32.83], [3.65, 5.32, 31.51], [1.08, 5.32, 28.41], [3.65, 5.32, 27.09], [1.08, 5.33, 25.4], [3.65, 5.34, 23.7], [1.07, 5.29, 22.43], [1.08, 2.7, 37.55], [3.65, 2.7, 36.22], [1.08, 2.7, 34.53], [3.65, 2.71, 32.83], [1.08, 2.7, 31.51], [3.65, 2.7, 28.41], [1.08, 2.71, 27.09], [3.64, 2.71, 25.43], [1.08, 2.7, 23.74], [3.67, 2.7, 22.51], [3.65, 10.54, 37.55], [1.08, 10.55, 36.22], [3.65, 10.54, 34.53], [1.08, 10.55, 32.83], [3.65, 10.55, 31.51], [1.08, 10.55, 28.41], [3.65, 10.55, 27.09], [1.1, 10.54, 25.37], [3.66, 10.54, 23.65], [1.09, 10.54, 22.38], [1.08, 7.93, 37.55], [3.65, 7.93, 36.22], [1.08, 7.93, 34.53], [3.65, 7.93, 32.83], [1.08, 7.93, 31.51], [3.65, 7.93, 28.41], [1.08, 7.93, 27.09], [3.65, 7.94, 25.38], [1.06, 7.92, 23.66], [3.61, 7.96, 22.34], [1.08, 13.16, 37.55], [3.65, 13.16, 36.22], [1.08, 13.16, 34.53], [3.65, 13.16, 32.83], [1.08, 13.16, 31.51], [3.65, 13.16, 28.41], [1.08, 13.16, 27.09], [3.64, 13.16, 25.35], [1.06, 13.17, 23.6], [3.61, 13.11, 22.3]], "relaxed_positions_A": [[0.06, 1.82, 7.25], [2.51, 5.74, 7.25], [4.34, 7.35, 7.41], [3.36, 3.43, 7.41], [1.93, 2.11, 7.7], [0.63, 6.03, 7.7], [1.58, 7.86, 7.95], [0.99, 3.94, 7.95], [3.42, 1.35, 8.73], [4.29, 5.27, 8.74], [3.16, 7.02, 8.97], [4.55, 3.1, 8.97], [0.94, 1.86, 9.45], [1.63, 5.78, 9.45], [4.98, 7.48, 9.78], [2.73, 3.56, 9.78], [0.15, 4.09, 10.61], [2.42, 0.17, 10.61], [4.19, 1.9, 10.96], [3.52, 5.82, 10.96], [1.97, 4.58, 11.31], [0.6, 0.66, 11.3], [1.65, 2.36, 11.66], [0.92, 6.28, 11.66], [3.5, 3.77, 12.32], [4.21, 7.69, 12.32], [3.17, 1.56, 12.66], [4.53, 5.48, 12.66], [0.93, 4.23, 13.01], [1.64, 0.31, 13.01], [5.0, 2.01, 13.36], [2.71, 5.93, 13.36], [0.14, 6.51, 14.22], [2.43, 2.58, 14.22], [4.21, 4.29, 14.57], [3.5, 0.37, 14.57], [1.96, 6.96, 14.91], [0.6, 3.04, 14.91], [1.64, 4.75, 15.26], [0.93, 0.83, 15.26], [3.5, 6.18, 15.94], [4.21, 2.24, 15.9], [3.17, 3.94, 16.26], [4.54, 0.01, 16.27], [0.94, 6.62, 16.61], [1.62, 2.68, 16.58], [5.0, 4.42, 16.94], [2.71, 0.47, 16.98], [0.14, 1.04, 17.81], [2.43, 5.0, 17.81], [4.28, 6.69, 18.19], [3.45, 2.74, 18.09], [1.97, 1.46, 18.6], [0.59, 5.38, 18.55], [1.61, 7.16, 18.9], [0.88, 3.2, 18.79], [3.53, 0.6, 19.55], [4.18, 4.56, 19.55], [3.16, 6.29, 19.72], [4.5, 2.42, 19.71], [0.77, 1.15, 20.18], [1.76, 5.01, 20.14], [4.96, 6.64, 20.63], [2.64, 2.75, 20.34], [0.06, 9.66, 7.25], [2.51, 13.58, 7.25], [4.34, 15.19, 7.41], [3.36, 11.27, 7.41], [1.93, 9.95, 7.7], [0.63, 13.87, 7.7], [1.58, 0.01, 7.95], [0.99, 11.78, 7.95], [3.42, 9.19, 8.73], [4.29, 13.11, 8.74], [3.16, 14.86, 8.97], [4.55, 10.94, 8.97], [0.94, 9.7, 9.45], [1.63, 13.62, 9.45], [4.98, 15.33, 9.78], [2.73, 11.4, 9.78], [0.15, 11.93, 10.61], [2.42, 8.01, 10.61], [4.19, 9.74, 10.96], [3.52, 13.66, 10.96], [1.97, 12.42, 11.31], [0.6, 8.5, 11.3], [1.65, 10.2, 11.66], [0.92, 14.12, 11.66], [3.5, 11.61, 12.32], [4.21, 15.53, 12.32], [3.17, 9.4, 12.66], [4.53, 13.32, 12.66], [0.93, 12.07, 13.01], [1.64, 8.15, 13.01], [5.0, 9.86, 13.36], [2.71, 13.78, 13.36], [0.14, 14.35, 14.22], [2.43, 10.43, 14.22], [4.21, 12.13, 14.57], [3.5, 8.21, 14.57], [1.96, 14.81, 14.91], [0.6, 10.89, 14.91], [1.64, 12.59, 15.26], [0.93, 8.67, 15.26], [3.5, 14.0, 15.94], [4.21, 10.09, 15.94], [3.17, 11.8, 16.3], [4.53, 7.9, 16.31], [0.95, 14.45, 16.59], [1.62, 10.54, 16.6], [5.01, 12.26, 17.0], [2.69, 8.34, 17.01], [0.13, 8.93, 17.89], [2.43, 12.84, 17.87], [4.31, 14.47, 18.17], [3.42, 10.58, 18.17], [1.97, 9.28, 18.68], [0.62, 13.18, 18.69], [1.58, 14.97, 18.88], [0.94, 11.07, 18.88], [3.52, 8.45, 19.71], [4.17, 12.39, 19.64], [3.15, 14.21, 19.69], [4.53, 10.25, 19.74], [0.8, 9.0, 20.31], [1.79, 12.91, 20.33], [4.96, 14.49, 20.63], [2.73, 10.62, 20.51], [3.65, 0.06, 37.59], [1.08, 0.06, 36.26], [3.66, 0.06, 34.58], [1.09, 0.06, 32.87], [3.65, 0.06, 31.55], [1.08, 0.06, 28.45], [3.65, 0.06, 27.13], [1.08, 0.04, 25.41], [3.69, 0.03, 23.67], [1.16, 0.09, 22.39], [3.65, 5.29, 37.59], [1.08, 5.29, 36.26], [3.66, 5.29, 34.58], [1.09, 5.29, 32.87], [3.65, 5.29, 31.55], [1.08, 5.29, 28.45], [3.65, 5.29, 27.13], [1.06, 5.31, 25.43], [3.64, 5.32, 23.7], [1.06, 5.27, 22.45], [1.08, 2.67, 37.59], [3.65, 2.67, 36.26], [1.09, 2.67, 34.58], [3.66, 2.68, 32.87], [1.08, 2.68, 31.55], [3.65, 2.68, 28.45], [1.08, 2.68, 27.13], [3.65, 2.68, 25.46], [1.1, 2.67, 23.73], [3.7, 2.68, 22.51], [3.65, 10.52, 37.59], [1.08, 10.52, 36.26], [3.66, 10.52, 34.58], [1.09, 10.52, 32.87], [3.65, 10.52, 31.55], [1.08, 10.52, 28.45], [3.65, 10.52, 27.13], [1.11, 10.52, 25.4], [3.68, 10.52, 23.66], [1.08, 10.51, 22.38], [1.08, 7.9, 37.59], [3.65, 7.9, 36.26], [1.09, 7.9, 34.58], [3.66, 7.9, 32.87], [1.08, 7.9, 31.55], [3.65, 7.9, 28.45], [1.08, 7.9, 27.13], [3.68, 7.9, 25.41], [1.06, 7.9, 23.65], [3.61, 7.93, 22.34], [1.08, 13.13, 37.59], [3.65, 13.13, 36.26], [1.09, 13.13, 34.58], [3.66, 13.13, 32.87], [1.08, 13.13, 31.55], [3.65, 13.13, 28.45], [1.08, 13.13, 27.13], [3.63, 13.13, 25.38], [1.05, 13.14, 23.59], [3.61, 13.08, 22.28]], "largest_force_eV_per_A": 0.014}, "run_times": ["structure search with the learned potential PET-MAD and D3 (188 atoms): 502 s on 16 vCPUs (AMD EPYC).", "r²SCAN+rVV10 relaxation of a slab in our DFT code, 7 runs (60 to 188 atoms): 103 to 1,769 s each on 16 vCPUs (AMD EPYC, Intel Xeon).", "r²SCAN+rVV10 single point of a slab in our DFT code, 7 runs (60 to 188 atoms): 123 to 714 s each on 16 vCPUs (AMD EPYC)."]}